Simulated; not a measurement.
{"formula": "BiNbSe", "space_group": "C2/m", "property": "Bader charges", "method": {"name": "r²SCAN, with Bader's analysis of the density", "program": "our DFT code", "known_error": "In our tests on over 100 crystals, our DFT code's and VASP's mean charges of an element differed by 0.01 e in the median, and by about 0.3 e at most, in perchlorates, where our DFT code's match a calculation with all the electrons."}, "notes": ["A Bader charge is not an oxidation state: in a salt it's usually smaller, and in an alloy it also counts how the atoms share the space.", "Our own script averages the atoms' charges, and gives any maximum of the density on a bond between two like atoms of a non-metal or metalloid to those atoms.", "Electrons between the atoms, as in an electride, count as an atom's unless the density has a maximum there.", "The values leave out spin–orbit coupling."], "values": {"mean_charges_e": {"Bi": -0.11, "Nb": 1.05, "Se": -0.94}, "mean_basin_volumes_Å3": {"Bi": 31.5, "Nb": 15.7, "Se": 25.0}}, "structure": {"cell": {"a": 15.788, "b": 3.442, "c": 5.332, "beta": 94.52}, "sites": [["Bi", "4i", 0.0492, 0, 0.2609], ["Nb", "4i", 0.2905, 0, 0.6884], ["Se", "4i", 0.3248, 0, 0.2176]], "relaxed_in": "r²SCAN", "starting_structure": "a calculated one from the Alexandria database"}, "ground_state": {"method": "r²SCAN", "program": "our DFT code", "energy_above_hull_meV_per_atom": 81, "magnetic_order": "none"}, "run_times": {"this_property": ["Our DFT code, r²SCAN single point with Bader charges (6 atoms, 588 k-points): 30 s on 4 vCPUs (AMD EPYC)."]}}